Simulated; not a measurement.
{"formula": "Ba3NiO4", "space_group": "R-3", "property": "pair of antisites", "of": {"defect": "Ba and Ni on each other's sites", "ends_as": "another defect, in which an exchanged atom lies far from the site that it was given", "charge": 0}, "method": {"name": "r²SCAN+U (U = 2.4 eV on Ni) supercell, relaxed in a fixed cell", "program": "dft", "known_error": "It wasn't checked against measurement; in seven tests a larger cell changed it by up to 0.34 eV, and may change it by more where the two atoms aren't neighbours or leave their sites."}, "notes": ["Two nearby atoms of unlike elements, from among Ba and Ni, were exchanged in an antiferromagnetic supercell of 96 atoms that repeats every 12.0 Å, and all atoms were relaxed in the fixed cell.", "Only the neutral defect was calculated, though in a crystal with a gap a charged one may cost less.", "The remaining notes are on the crystal's structure and ground state.", "In our tests on oxides of divalent Mn or Ni, the gap in r²SCAN with a U was mostly too narrow, by up to 1.8 eV.", "r²SCAN+U can choose the wrong magnetic order, or give one to a crystal that really has none."], "caution": "Some of these results are doubtful; see the notes after them.", "values": {"energy_to_exchange_two_nearby_atoms_eV": 2.64}, "structure": {"cell": {"a": 7.86, "c": 16.626}, "sites": [["Ba", "18f", 0.0028, 0.4162, 0.2515], ["Ni", "6c", 0, 0, 0.2416], ["O", "3a", 0, 0, 0], ["O", "3b", 0, 0, 0.5], ["O", "18f", 0.0011, 0.7665, 0.2512]], "relaxed_in": "r²SCAN+U (U = 2.4 eV on Ni)", "starting_structure": "a calculated one from the Materials Project"}, "ground_state": {"method": "r²SCAN+U", "program": "dft", "energy_above_hull_meV_per_atom": 30, "magnetic_order": "antiferromagnetic"}, "notes_on_the_results": {"notes": ["The cheapest pair is Ba–Ni (3.57 Å), whose exchange takes 2.64 eV.", "The exchanged Ni ends 1.2 Å and the exchanged Ba ends 1.4 Å from the site that it was given, so the energy is that of what the swap turns into, and not of a plain pair of antisites. The distances that shorten by 0.4 Å or more, to under 3.6 Å, are 1 Ba–Ni from 4.07 to 3.11 Å, 2 Ni–O from 2.78 to 1.87 Å, 1 Ba–O from 4.02 to 2.82 Å, 1 Ni–O from 2.81 to 1.96 Å, 1 Ba–Ni from 4.37 to 3.56 Å, 2 Ba–O from 4.07 to 3.03 Å and 4 more, which may include new bonds. Besides, 1 Ni and 1 Ba move by 1.2 to 1.4 Å.", "The exchanged atoms' moments: Ni −1.5 μB, against −1.5 on its own site. Each is counted in a sphere whose size follows the atom's shortest bond, so part of a change can come from that. The crystal's gap in r²SCAN+U is 2.31 eV, and the swap leaves 1.0 empty states in it, about 1.8 eV above the valence band. Further empty levels lie down to about 0.2 eV under the conduction band.", "With a U, electrons can settle in several states. Those beside the swap weren't fully searched, and no start moved an electron between atoms, so a lower state may have been missed.", "A learned potential (PET-OMat) gave DFT its first guesses. It also pushed the atoms around this pair to look for other minima, and the lowest that it reached in that way led DFT to a higher form. Also relaxed: Ba–Ni (3.57 Å) from a pushed guess, 0.56 eV higher; Ba–Ni (3.26 Å), 1.02 eV higher; Ba–Ni (3.72 Å), 1.14 eV higher.", "The remaining notes are on the crystal's structure and ground state.", "The crystal's relaxation began in space group R-3c with 16 atoms in the primitive cell, and didn't keep that symmetry."]}, "run_times": {"this_property": ["The learned potential PET-OMat, relaxations of a supercell with an antisite pair (96 atoms, 3 defect positions): 77 s on 16 vCPUs (Intel Xeon).", "r²SCAN+U relaxation in a fixed cell, 6 runs (96 atoms, 8 k-points, spin-polarised): from 4.2 min to 5.4 min (both of those: 6 steps) on 16 vCPUs (AMD EPYC), summing to 30 min.", "r²SCAN+U single point, 7 runs (spin-polarised): from 37 s (32 atoms, 24 k-points) to 3.0 min (96 atoms, 12 k-points) on 16 vCPUs (AMD EPYC), summing to 15 min.", "Together these used 12 vCPU-hours.", "Its runs, timed or not, include those on the perfect crystal."]}}